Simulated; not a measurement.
{"formula": "CuAlBr4", "space_group": "P-42c", "property": "large polarons", "method": {"name": "r²SCAN+rVV10, by Fröhlich's model and Feynman's solution of it, from the band masses, the Born charges and the vibrations at Γ, with the response to a field in r²SCAN", "program": "dft", "known_error": "In our tests on six simple semiconductors and halides, the electrons' coupling lay within 20% of the value that follows from measurements in five (listed by Devreese, arXiv:cond-mat/0004497) and was half of it in CuCl (whose measured phonon we took from memory), and holes, edges of d or f bands and compounds of Pb, Bi or Po weren't tested."}, "notes": ["Spin–orbit coupling is left out. Where an edge is made of the levels of Br, other than s levels, it can change that carrier's mass severalfold, and the other values change with the mass.", "Masses are in electron masses, at the polar phonons' energy from each band edge, and α is the Fröhlich coupling. The model leaves out short-range forces, which can trap a carrier whatever its α.", "Here k is in the reciprocal vectors of the cell that is given.", "The remaining notes are on the crystal's structure and ground state.", "r²SCAN+rVV10 puts Cu's and Ag's filled d levels too high, so such a compound's gap is typically 1 to 2 eV too narrow, and can close."], "values": {"electron_frohlich_coupling": 1.2, "electron_polaron_binding_meV": 29, "electron_polaron_mass_m_e": 0.4, "hole_frohlich_coupling": 3.15, "hole_polaron_binding_meV": 79, "hole_polaron_mass_m_e": 5.1, "mean_longitudinal_polar_phonon_meV": 24}, "structure": {"cell": {"a": 5.617, "c": 10.573}, "sites": [["Cu", "2e", 0, 0, 0], ["Al", "2b", 0.5, 0, 0.25], ["Br", "8n", 0.2479, 0.265, 0.6267]], "relaxed_in": "r²SCAN+rVV10", "starting_structure": "a measured one from the Crystallography Open Database"}, "ground_state": {"method": "r²SCAN+rVV10", "program": "dft", "energy_above_hull_meV_per_atom": 0, "magnetic_order": "none"}, "notes_on_the_results": {"notes": ["ε∞ is 3.51 and ε₀ is 4.93, and 1/ε∞ − 1/ε₀, as a mean over directions, is 0.0814. The longitudinal polar modes that screen most lie between 7 and 51 meV. One mean stands for them only roughly.", "Electrons, at Γ: the conductivity mass is 0.32, and α uses ⟨√m⟩² = 0.32. Summed over the polar modes, α is 1.20, and with a mean phonon of 24 meV the length √(ħ/2mω) is 22.3 Å. The polaron is bound by 29.0 meV, and its mass is 0.40.", "Holes, at M: the conductivity mass is 2.1, and α uses ⟨√m⟩² = 2.3. Summed over the polar modes, α is 3.15, and with a mean phonon of 24 meV the length √(ħ/2mω) is 8.2 Å. The polaron is bound by 79.4 meV, and its mass is 5.1. With the band's anisotropy, the coupling is taken to add to the polaron's mass as α = 3.85 would in a round band. By direction and band, the masses run from about 1.1 to 3.8 or more, so one mass stands for them only roughly. Another valley at a point near k = (0.25, 0.03, 0.5), 0.11 eV further from the gap, is left out."]}, "run_times": {"this_property": ["r²SCAN+rVV10 finite-difference Γ-point phonons with their ground state (12 atoms, 75 k-points): 59 s on 16 vCPUs (AMD EPYC).", "r²SCAN DFPT permittivity and Born charges with their ground state (12 atoms, 75 k-points, further k-points of its own for the field's response): 14 s on 16 vCPUs (AMD EPYC).", "r²SCAN+rVV10 single point with band energies, 2 runs (12 atoms, 36 k-points, bands at 49 k-points): 10 to 11 s each on 16 vCPUs (AMD EPYC).", "r²SCAN+rVV10 single point with band energies, 3 runs (12 atoms, 36 k-points, bands at 10 k-points): 11 to 12 s each on 4 vCPUs (AMD EPYC), summing to 34 s.", "Together these used 27 vCPU-minutes."]}}